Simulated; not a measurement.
{"formula": "Th9PuO20", "space_group": "P-1", "property": "magnetic ground state among collinear orders", "method": {"name": "r²SCAN+U (U = 1 eV on Pu)", "program": "dft", "known_error": "Our tests don't give its error for the magnetic order of a compound of Np or Pu, and it can choose the wrong order, or give one to a crystal that really has none."}, "notes": ["The moments are spins alone, and a site's is that within a sphere whose radius is about 0.4 of its atom's shortest bond.", "The values with spin–orbit coupling rest on a further run, with no atom moved and the spins started along c. All the others leave it out. A small change in an actinide's spin doesn't show that the coupling matters little.", "The moments on plutonium are the spins alone, without the orbital moment, which opposes the spin and is usually as large or larger. The real moments on plutonium, and their order, may be quite different, or they may vanish."], "caution": "Some of these results are doubtful; see the notes after them.", "values": {"magnetic_order": "ferromagnetic", "kind_of_order_is_decided_in_this_method": false, "net_moment_μB_per_formula_unit": 4.0, "magnetisation_T": 0.11, "site_moments_μB": {"Pu": 3.67}, "with_spin_orbit": {"sizes_of_spin_moments_μB": {"Pu": 3.51}, "net_spin_moment_μB_per_formula_unit": 3.85}, "without_it_on_the_same_k_points": {"sizes_of_spin_moments_μB": {"Pu": 3.67}, "net_spin_moment_μB_per_formula_unit": 4.0}, "list_of_orders": [{"order": "spins opposed in none of the Pu–Pu pairs at 6.84 Å, all at 7.89 Å and all at 8.83 Å", "energy_meV_per_magnetic_atom": -0.3}, {"order": "spins opposed in all of the Pu–Pu pairs at 6.84 Å, all at 7.89 Å and all at 8.83 Å", "energy_meV_per_magnetic_atom": -0.2}, {"order": "spins opposed in all of the Pu–Pu pairs at 6.84 Å, all at 7.89 Å and none at 8.83 Å", "energy_meV_per_magnetic_atom": -0.1}, {"order": "spins opposed in all of the Pu–Pu pairs at 6.84 Å, none at 7.89 Å and none at 8.83 Å", "energy_meV_per_magnetic_atom": -0.1}, {"order": "parallel spins", "energy_meV_per_magnetic_atom": 0}]}, "structure": {"cell": {"a": 6.843, "b": 7.894, "c": 8.826, "alpha": 102.92, "beta": 97.46, "gamma": 106.76}, "sites": [["Th", "1a", 0, 0, 0], ["Th", "2i", 0.1991, 0.4001, 0.3983], ["Th", "2i", 0.1993, 0.8987, 0.3985], ["Th", "2i", 0.399, 0.799, 0.8007], ["Th", "2i", 0.4004, 0.3014, 0.8011], ["Pu", "1c", 0, 0.5, 0], ["O", "2i", 0.0493, 0.2305, 0.8534], ["O", "2i", 0.0497, 0.7209, 0.8525], ["O", "2i", 0.1496, 0.1752, 0.5506], ["O", "2i", 0.1509, 0.6751, 0.5504], ["O", "2i", 0.2447, 0.6221, 0.2451], ["O", "2i", 0.2479, 0.1247, 0.2495], ["O", "2i", 0.3482, 0.575, 0.9505], ["O", "2i", 0.3485, 0.0743, 0.9494], ["O", "2i", 0.451, 0.0258, 0.6504], ["O", "2i", 0.4513, 0.525, 0.6504]], "relaxed_in": "r²SCAN+U (U = 1 eV on Pu)", "starting_structure": "a guess, made by putting other elements into another crystal's structure, and relaxing or resizing it with learned potentials"}, "ground_state": {"method": "r²SCAN+U", "program": "dft", "energy_above_hull_meV_per_atom": 5}, "notes_on_the_results": {"notes": ["By their coarse meshes of k-points, the list's energies can be several meV off.", "The lowest orders that were compared lie within 1 meV per magnetic atom of each other, so in this method the crystal would order only below about 10 K, if at all, unless other pairs of spins couple more strongly.", "The magnetic order is undecided, since the lowest states are too close to rank with confidence. One of them has opposed spins and no net moment, and the values are for another.", "This is the lowest state found from eight collinear starts. The list's distances and energies, per Pu, are from rougher runs with fewer k-points, on the structure relaxed from parallel spins. With the full k-points, and relaxed only where that promised a gain, the best other state lies within 0.1 meV per Pu of it. In the rougher runs, an opposed order at −0.1 meV per Pu has a gap in r²SCAN+U that is 0.06 eV wider than parallel spins'. The list leaves out further states, from −0.1 up.", "The electrons with a U may settle in several states, and this is the lowest that a search found in this cell."]}}